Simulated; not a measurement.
{"formula": "InGa3O6", "space_group": "Cm", "property": "surface energy and band edges", "of": {"face": "(1 1 -1)", "terminations": ["half a plane of O, with O at 0.64 Å and In at 0.88 Å beneath it as cut", "half a plane of O, with O at 0.38 Å and GaO at 0.69 Å beneath it as cut"]}, "method": {"name": "r²SCAN on a slab", "program": "dft"}, "notes": ["The cut leaves half of one plane on each side, and a face that ends in a whole plane can have very different values.", "The cut breaks 9.8 Ga–O (1.84 to 2.17 Å) and 6.1 In–O (2.12 to 2.20 Å) bonds per nm², for the two new faces together.", "The slab's two sides differ, so its energy and stress are their means, and any pair of numbers is in the order of the terminations.", "The slab is bare and stoichiometric. A learned potential (PET-OMat) chose its cut.", "The remaining notes are on the crystal's structure and ground state.", "The gap of an oxide of Zn, Cd, In or tetravalent Sn in r²SCAN is often half the real one."], "caution": "Some of these results are doubtful; see the notes after them.", "structure": {"cell": {"a": 11.506, "b": 3.174, "c": 6.763, "beta": 109.02}, "sites": [["In", "2a", 0, 0, 0], ["Ga", "2a", 0.2506, 0, 0.656], ["Ga", "2a", 0.4943, 0, 0.5226], ["Ga", "2a", 0.7876, 0, 0.2452], ["O", "2a", 0.3602, 0, 0.9164], ["O", "2a", 0.3065, 0, 0.4133], ["O", "2a", 0.6669, 0, 0.5822], ["O", "2a", 0.6329, 0, 0.074], ["O", "2a", 0.9572, 0, 0.291], ["O", "2a", 0.9924, 0, 0.6826]], "relaxed_in": "r²SCAN", "starting_structure": "a calculated one from the Alexandria database", "slab": {"atoms": 120, "thickness_A": 17.1, "surface_cell": {"a": 7.48, "b": 11.26, "gamma": 103.9}}}, "values": {"mean_surface_energy_J_per_m2": null, "ionisation_energy_eV": null, "electron_affinity_eV": null}, "ground_state": {"method": "r²SCAN", "program": "dft", "energy_above_hull_meV_per_atom": 96, "magnetic_order": "none"}, "notes_on_the_results": {"notes": ["As cut, the slab has an electric field inside, from a polar cut or from charge that passes between its sides, and it wasn't relaxed. Another termination of this face needn't have one. Such a field tilts a slab's levels, and makes its energy depend on its thickness. So its figures are unreliable, and none is given as a value.", "The remaining notes are on the crystal's structure and ground state.", "The crystal's relaxation moved far from the starting structure."], "on_the_method": {"known_error": "None applies, since it gives no value."}}, "run_times": {"this_property": ["The learned potential PET-OMat, first guess at the structure, which DFT may not use (10 atoms): 10 s on 4 vCPUs (Intel Xeon).", "The learned potential PET-OMat, screening and relaxations of candidate slabs, 6 runs (at most 128 atoms): from 89 s (1 face) to 5.6 min (13 faces) on 16 vCPUs (Intel Xeon), summing to 15 min.", "r²SCAN single point, 24 runs: from 16 s (20 atoms, 72 k-points) to 6.3 min (120 atoms, 40 k-points, cell with vacuum) on 16 vCPUs (AMD EPYC), summing to 40 min.", "r²SCAN single point, 8 runs: from 13 s (10 atoms, 112 k-points) to 3.2 min (10 atoms, 1,800 k-points) on 4 vCPUs, summing to 5.4 min.", "r²SCAN single point with band energies, 2 runs (10 atoms, bands at 1 k-point): 7 s (96 k-points) and 8 s (60 k-points) on 4 vCPUs (AMD EPYC).", "HSE06 single point with band energies (10 atoms, 96 k-points, bands at 3 k-points): 16 s on 16 vCPUs (AMD EPYC).", "Together these used 15 vCPU-hours.", "These runs were for 8 cuts of its faces together."]}}